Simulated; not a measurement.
{"series": "Ni adatoms at steps of Hf", "what_changes": "the step", "about": "These values are gathered from the members' own records, and the series may have further members that aren't given here. A pair of members is compared in the methods that have both. The methods disagree on it if two put it in opposite orders, each by more than any stated margin, and it's otherwise too close to tell if one is within that margin. Signs are counted likewise. A percentage is null where the mean size is within the margin. Agreement between methods doesn't show that they're right.", "quantities": [{"quantity": "barrier for hopping along the step's foot, in eV", "methods_and_checks": ["Plane-wave PAW in the DFT code. Sites and paths were searched on a learned potential that was corrected to each member's first method, and were converged in every semilocal one, while any hybrid's values are single points. The steps lie only four to six rows apart, and wider terraces weren't tried. That, the slab's thinness and its k-mesh can each move a small value by a large part of itself. A barrier for hopping is the highest saddle on the lowest route that was found from the adatom's lowest site to a copy of it, less that site's energy. Against 5 measured barriers along steps, r²SCAN+rVV10's median error is 35% (0.27 eV), and against 10 measured Ehrlich–Schwoebel barriers it is 0.15 eV (120% of their mean size), with 0.68 eV the worst. PBEsol's are 39% and 136%, and RPBE's 30% and 98%. Always guessing the median measured value would err by 18% and 0.05 eV (44%), so both miss our marks. It was noticed afterwards that one measured descent probably counts from a trap at the step's brink. Counted so, r²SCAN+rVV10's median error falls to 0.10 eV (85%), which still misses. Real steps have kinks, at which descent can be easier."], "members": [{"member": "a B step (with a triangular microfacet) of Hf(0001)", "note": "Its own record lists a doubt.", "PBEsol": 0.107, "r²SCAN+rVV10": 0.165, "RPBE": 0.127}, {"member": "an A step (with a square microfacet) of Hf(0001)", "note": "Its own record lists a doubt.", "PBEsol": 0.648, "r²SCAN+rVV10": 0.706, "RPBE": 0.585}], "agreement": {"margin": 0.02, "all methods": {"on_each_member's_sign": {"agree": 2, "disagree": 0}, "on_each_pair's_order": {"agree": 1, "disagree": 0}}, "r²SCAN+rVV10 against PBEsol": {"on_each_member's_sign": {"agree": 2, "disagree": 0}, "on_each_pair's_order": {"agree": 1, "disagree": 0}, "mean_difference": 0.058, "mean_absolute_difference_as_percent_of_the_mean_size": 15.4, "mean_absolute_difference_in_changes_between_members_as_percent_of_their_mean_size": 0.0}, "RPBE against PBEsol": {"on_each_member's_sign": {"agree": 2, "disagree": 0}, "on_each_pair's_order": {"agree": 1, "disagree": 0}, "mean_difference": -0.0215, "mean_absolute_difference_as_percent_of_the_mean_size": 11.0, "mean_absolute_difference_in_changes_between_members_as_percent_of_their_mean_size": 15.3}}}, {"quantity": "Ehrlich–Schwoebel barrier, by a hop, in eV", "methods_and_checks": ["Plane-wave PAW in the DFT code. Sites and paths were searched on a learned potential that was corrected to each member's first method, and were converged in every semilocal one, while any hybrid's values are single points. The steps lie only four to six rows apart, and wider terraces weren't tried. That, the slab's thinness and its k-mesh can each move a small value by a large part of itself. An Ehrlich–Schwoebel barrier is the descent's saddle less that of the terrace's hop. Against 5 measured barriers along steps, r²SCAN+rVV10's median error is 35% (0.27 eV), and against 10 measured Ehrlich–Schwoebel barriers it is 0.15 eV (120% of their mean size), with 0.68 eV the worst. PBEsol's are 39% and 136%, and RPBE's 30% and 98%. Always guessing the median measured value would err by 18% and 0.05 eV (44%), so both miss our marks. It was noticed afterwards that one measured descent probably counts from a trap at the step's brink. Counted so, r²SCAN+rVV10's median error falls to 0.10 eV (85%), which still misses. Real steps have kinks, at which descent can be easier."], "members": [{"member": "a B step (with a triangular microfacet) of Hf(0001)", "note": "Its own record lists a doubt.", "PBEsol": 1.162, "r²SCAN+rVV10": 1.12, "RPBE": 1.014}, {"member": "an A step (with a square microfacet) of Hf(0001)", "note": "Its own record lists a doubt.", "PBEsol": 1.059, "r²SCAN+rVV10": 1.029, "RPBE": 0.897}], "agreement": {"margin": 0.02, "all methods": {"on_each_member's_sign": {"agree": 2, "disagree": 0}, "on_each_pair's_order": {"agree": 1, "disagree": 0}}, "r²SCAN+rVV10 against PBEsol": {"on_each_member's_sign": {"agree": 2, "disagree": 0}, "on_each_pair's_order": {"agree": 1, "disagree": 0}, "mean_difference": -0.036, "mean_absolute_difference_as_percent_of_the_mean_size": 3.2, "mean_absolute_difference_in_changes_between_members_as_percent_of_their_mean_size": 11.7}, "RPBE against PBEsol": {"on_each_member's_sign": {"agree": 2, "disagree": 0}, "on_each_pair's_order": {"agree": 1, "disagree": 0}, "mean_difference": -0.155, "mean_absolute_difference_as_percent_of_the_mean_size": 14.0, "mean_absolute_difference_in_changes_between_members_as_percent_of_their_mean_size": 13.6}}}, {"quantity": "Ehrlich–Schwoebel barrier, by exchange, in eV", "methods_and_checks": ["Plane-wave PAW in the DFT code. Sites and paths were searched on a learned potential that was corrected to each member's first method, and were converged in every semilocal one, while any hybrid's values are single points. The steps lie only four to six rows apart, and wider terraces weren't tried. That, the slab's thinness and its k-mesh can each move a small value by a large part of itself. An Ehrlich–Schwoebel barrier is the descent's saddle less that of the terrace's hop. Against 5 measured barriers along steps, r²SCAN+rVV10's median error is 35% (0.27 eV), and against 10 measured Ehrlich–Schwoebel barriers it is 0.15 eV (120% of their mean size), with 0.68 eV the worst. PBEsol's are 39% and 136%, and RPBE's 30% and 98%. Always guessing the median measured value would err by 18% and 0.05 eV (44%), so both miss our marks. It was noticed afterwards that one measured descent probably counts from a trap at the step's brink. Counted so, r²SCAN+rVV10's median error falls to 0.10 eV (85%), which still misses. Real steps have kinks, at which descent can be easier."], "members": [{"member": "a B step (with a triangular microfacet) of Hf(0001)", "note": "Its own record lists a doubt.", "PBEsol": 0.291, "r²SCAN+rVV10": 0.286, "RPBE": 0.427}, {"member": "an A step (with a square microfacet) of Hf(0001)", "note": "Its own record lists a doubt.", "PBEsol": 0.422, "r²SCAN+rVV10": 0.469, "RPBE": 0.616}], "agreement": {"margin": 0.02, "all methods": {"on_each_member's_sign": {"agree": 2, "disagree": 0}, "on_each_pair's_order": {"agree": 1, "disagree": 0}}, "r²SCAN+rVV10 against PBEsol": {"on_each_member's_sign": {"agree": 2, "disagree": 0}, "on_each_pair's_order": {"agree": 1, "disagree": 0}, "mean_difference": 0.021, "mean_absolute_difference_as_percent_of_the_mean_size": 7.3, "mean_absolute_difference_in_changes_between_members_as_percent_of_their_mean_size": 39.7}, "RPBE against PBEsol": {"on_each_member's_sign": {"agree": 2, "disagree": 0}, "on_each_pair's_order": {"agree": 1, "disagree": 0}, "mean_difference": 0.165, "mean_absolute_difference_as_percent_of_the_mean_size": 46.3, "mean_absolute_difference_in_changes_between_members_as_percent_of_their_mean_size": 44.3}}}, {"quantity": "energy at the step's foot, from the terrace, in eV", "methods_and_checks": ["Plane-wave PAW in the DFT code. Sites and paths were searched on a learned potential that was corrected to each member's first method, and were converged in every semilocal one, while any hybrid's values are single points. The steps lie only four to six rows apart, and wider terraces weren't tried. That, the slab's thinness and its k-mesh can each move a small value by a large part of itself. It is negative where the step's foot binds the adatom more strongly than the terrace does. It wasn't checked against measurements."], "members": [{"member": "a B step (with a triangular microfacet) of Hf(0001)", "note": "Its own record lists a doubt.", "PBEsol": -0.508, "r²SCAN+rVV10": -0.622, "RPBE": -0.366}, {"member": "an A step (with a square microfacet) of Hf(0001)", "note": "Its own record lists a doubt.", "PBEsol": -0.64, "r²SCAN+rVV10": -0.772, "RPBE": -0.476}], "agreement": {"margin": 0.02, "all methods": {"on_each_member's_sign": {"agree": 2, "disagree": 0}, "on_each_pair's_order": {"agree": 1, "disagree": 0}}, "r²SCAN+rVV10 against PBEsol": {"on_each_member's_sign": {"agree": 2, "disagree": 0}, "on_each_pair's_order": {"agree": 1, "disagree": 0}, "mean_difference": -0.123, "mean_absolute_difference_as_percent_of_the_mean_size": 21.4, "mean_absolute_difference_in_changes_between_members_as_percent_of_their_mean_size": 13.6}, "RPBE against PBEsol": {"on_each_member's_sign": {"agree": 2, "disagree": 0}, "on_each_pair's_order": {"agree": 1, "disagree": 0}, "mean_difference": 0.153, "mean_absolute_difference_as_percent_of_the_mean_size": 26.7, "mean_absolute_difference_in_changes_between_members_as_percent_of_their_mean_size": 16.7}}}, {"quantity": "adsorption energy at the step's foot, in eV", "methods_and_checks": ["Plane-wave PAW in the DFT code. Sites and paths were searched on a learned potential that was corrected to each member's first method, and were converged in every semilocal one, while any hybrid's values are single points. The steps lie only four to six rows apart, and wider terraces weren't tried. That, the slab's thinness and its k-mesh can each move a small value by a large part of itself. An adsorption energy is from the clean slab and the free atom, and is negative where the atom binds. Against 26 measured adsorption energies of metal atoms, nearly all on metals, r²SCAN+rVV10's median error is 26% (0.53 eV; always guessing the measured median gives 15%), and it binds too strongly in 21. That misses our mark of 10%."], "members": [{"member": "a B step (with a triangular microfacet) of Hf(0001)", "note": "Its own record lists a doubt.", "PBEsol": -6.088, "r²SCAN+rVV10": -5.421, "RPBE": -4.921}, {"member": "an A step (with a square microfacet) of Hf(0001)", "note": "Its own record lists a doubt.", "PBEsol": -6.247, "r²SCAN+rVV10": -5.61, "RPBE": -5.045}], "agreement": {"margin": 0.02, "all methods": {"on_each_member's_sign": {"agree": 2, "disagree": 0}, "on_each_pair's_order": {"agree": 1, "disagree": 0}}, "r²SCAN+rVV10 against PBEsol": {"on_each_member's_sign": {"agree": 2, "disagree": 0}, "on_each_pair's_order": {"agree": 1, "disagree": 0}, "mean_difference": 0.652, "mean_absolute_difference_as_percent_of_the_mean_size": 10.6, "mean_absolute_difference_in_changes_between_members_as_percent_of_their_mean_size": 18.9}, "RPBE against PBEsol": {"on_each_member's_sign": {"agree": 2, "disagree": 0}, "on_each_pair's_order": {"agree": 1, "disagree": 0}, "mean_difference": 1.18, "mean_absolute_difference_as_percent_of_the_mean_size": 19.2, "mean_absolute_difference_in_changes_between_members_as_percent_of_their_mean_size": 22.0}}}]}